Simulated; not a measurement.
{"material": "amorphous Ta₀.₈Ga₀.₂O₂.₃ on 4H-SiC", "family": "amorphous insulators on GaN and silicon carbide", "design": {"channel": "4H-SiC", "host": "Ta", "guest": "Ga", "share": 0.2, "nitrogen": 0}, "what": "one cell of amorphous Ta₀.₈Ga₀.₂O₂.₃", "formula": "Ga6Ta24O69", "method": "Quenched from the melt with the learned potential PET-MAD, which also gave the vibrations, and relaxed with its cell in r²SCAN (our DFT code). The gap with vibrations is from one snapshot, so its difference from the gap at rest is noisy. A gap is at Γ. It passes over one filled level for every 20 anions, and up to as many empty ones that are spread over fewer than ten atoms. The optical permittivity is from r²SCAN in VASP.", "check_against_measurements": {"summary": "Barriers for holes were compared with 18 photoemission values from three groups, mostly of simple oxides on GaN. A change of insulator within one group's values was 0.63 eV off, against 1.03 eV for predicting no change, but among the metal oxides alone it was hardly better than predicting no change. Barriers for electrons failed the same check (1.6 eV off, no better than no change), and oxynitrides, the interface's own dipole and the other properties are unchecked.", "properties": {"barrier for holes": {"bar": "missed, with an error in a change of 0.63 eV, where 0.5 was allowed and predicting no change gives 1.03", "least_change_taken_as_resolved": "0.65 eV"}}, "failed": {"barrier for electrons": "an error in a change of 1.63 eV, against a bar of 0.50 and 1.60 for predicting no change"}}, "known_limit": "Against 12 measured cases on GaN and SiC, ten of this method's conduction edges were within about 0.8 eV, as often high as low. MgO's was about 3 eV too low, and that of an oxide of Al and Ti 1.5 eV too high. So a change in the barrier for electrons between insulators was no better than predicting none.", "caveats": ["By our own rule, a cell is partly crystallised if its cations' strongest Bragg peak is over half a perfect crystal's. Glassy ones have 0.15 to 0.4 of it, and some lie between.", "The hybrid's gaps of these glasses can miss those of real films by about 2 eV either way. Silica's is 9.9 eV against a measured 8.9 (Afanas'ev and Stesmans, 2000), and MgO's barriers on GaN are 2.3 eV for holes and 0.1 for electrons, against a measured 1.2 and 2.8 (Supardan and colleagues, 2019)."], "quench_ps": 13.8, "partly_crystallised": false, "density_g_cm3": 6.509, "optical_permittivity_zz": 3.777, "gap_ev": {"r2scan": 3.785, "hse06": 4.867, "dielectric_dependent_pbe0": 5.773, "dielectric_dependent_pbe0_with_vibrations": 5.414}, "cations": {"Ga": {"anions_around": 4.333, "median_bond_angstrom": 1.865}, "Ta": {"anions_around": 5.75, "median_bond_angstrom": 1.969}}, "largest_force_left_ev_angstrom": 0.034, "structure_from_learned_potential": {"lattice_angstrom": [[11.427, 0.0, 0.0], [0.0, 11.427, 0.0], [0.0, 0.0, 11.427]], "sites_fractional": [["O", 0.9169, 0.208, 0.9096], ["Ta", 0.8898, 0.0429, 0.956], ["Ta", 0.1366, 0.8624, 0.8409], ["O", 0.907, 0.8193, 0.6241], ["O", 0.9069, 0.5878, 0.782], ["O", 0.6934, 0.5568, 0.239], ["O", 0.2967, 0.8674, 0.777], ["Ga", 0.4271, 0.0306, 0.1887], ["O", 0.4265, 0.1863, 0.2579], ["O", 0.4512, 0.4606, 0.9331], ["Ta", 0.9763, 0.9378, 0.3394], ["O", 0.0616, 0.8745, 0.2016], ["O", 0.6946, 0.7284, 0.6668], ["O", 0.616, 0.5379, 0.564], ["O", 0.212, 0.1214, 0.5433], ["Ta", 0.0322, 0.2969, 0.0357], ["O", 0.153, 0.2227, 0.9207], ["O", 0.9908, 0.2481, 0.4005], ["Ta", 0.9282, 0.9788, 0.6369], ["O", 0.6116, 0.4062, 0.396], ["O", 0.1588, 0.3102, 0.1364], ["Ta", 0.529, 0.6719, 0.7105], ["O", 0.4564, 0.7435, 0.5893], ["O", 0.4074, 0.5704, 0.737], ["Ta", 0.5208, 0.3927, 0.5485], ["O", 0.8887, 0.9793, 0.8016], ["O", 0.601, 0.8832, 0.4908], ["O", 0.2947, 0.3443, 0.762], ["Ta", 0.3434, 0.5558, 0.0084], ["O", 0.4451, 0.8773, 0.0936], ["Ta", 0.7832, 0.5671, 0.6801], ["O", 0.5008, 0.3716, 0.2083], ["O", 0.008, 0.3745, 0.7577], ["O", 0.5115, 0.7698, 0.8426], ["O", 0.6623, 0.4235, 0.0139], ["O", 0.1513, 0.5361, 0.6862], ["O", 0.8551, 0.0312, 0.2974], ["Ta", 0.0648, 0.5303, 0.824], ["O", 0.0287, 0.9287, 0.9606], ["O", 0.8544, 0.4508, 0.3797], ["O", 0.2733, 0.8728, 0.5183], ["Ta", 0.701, 0.998, 0.215], ["Ga", 0.2953, 0.4766, 0.6725], ["O", 0.0194, 0.0042, 0.4873], ["O", 0.9062, 0.1601, 0.6554], ["Ta", 0.5993, 0.1159, 0.8325], ["Ta", 0.2848, 0.9991, 0.6296], ["O", 0.0904, 0.7106, 0.8421], ["Ta", 0.5767, 0.2484, 0.3186], ["O", 0.2341, 0.9195, 0.9761], ["O", 0.3093, 0.098, 0.7709], ["Ta", 0.1333, 0.1747, 0.4029], ["O", 0.5317, 0.2334, 0.4849], ["O", 0.73, 0.2523, 0.266], ["Ta", 0.721, 0.5415, 0.3982], ["O", 0.0176, 0.1087, 0.0748], ["O", 0.6469, 0.5449, 0.7945], ["O", 0.6264, 0.0965, 0.6768], ["O", 0.4906, 0.9999, 0.8852], ["O", 0.4367, 0.0094, 0.5732], ["Ta", 0.4017, 0.8625, 0.9296], ["Ta", 0.5949, 0.3962, 0.8692], ["O", 0.1122, 0.0612, 0.2879], ["Ta", 0.3053, 0.2297, 0.8691], ["O", 0.813, 0.9764, 0.0877], ["Ga", 0.6075, 0.0451, 0.5245], ["O", 0.3277, 0.7155, 0.9761], ["Ta", 0.7611, 0.7998, 0.5186], ["Ga", 0.8771, 0.3139, 0.3028], ["O", 0.3517, 0.2596, 0.0355], ["Ga", 0.5901, 0.4912, 0.1406], ["Ta", 0.1317, 0.9922, 0.1063], ["Ta", 0.4307, 0.8492, 0.4498], ["O", 0.367, 0.4377, 0.5331], ["O", 0.6292, 0.0792, 0.363], ["O", 0.8901, 0.8147, 0.396], ["O", 0.498, 0.2412, 0.8795], ["Ta", 0.3236, 0.3134, 0.1845], ["O", 0.4425, 0.7311, 0.3365], ["O", 0.0113, 0.4434, 0.9652], ["Ta", 0.8755, 0.2829, 0.7518], ["O", 0.8325, 0.6184, 0.5318], ["O", 0.7992, 0.4041, 0.6578], ["O", 0.687, 0.7071, 0.4049], ["O", 0.1021, 0.954, 0.7056], ["Ga", 0.5109, 0.7563, 0.1934], ["O", 0.2385, 0.278, 0.3393], ["O", 0.924, 0.315, 0.1526], ["O", 0.7128, 0.2763, 0.826], ["O", 0.3086, 0.4804, 0.1515], ["O", 0.4172, 0.9592, 0.3311], ["O", 0.2763, 0.0576, 0.1366], ["O", 0.7258, 0.0707, 0.9186], ["O", 0.4974, 0.6215, 0.1036], ["O", 0.6442, 0.8499, 0.2203], ["O", 0.2114, 0.5201, 0.9189], ["O", 0.581, 0.0749, 0.1375], ["O", 0.538, 0.361, 0.7016], ["O", 0.7815, 0.9766, 0.5483]]}, "structure_after_r2scan": {"lattice_angstrom": [[11.382, -0.028, 0.072], [-0.028, 11.61, -0.072], [0.072, -0.072, 11.325]], "sites_fractional": [["O", 0.9187, 0.2126, 0.9076], ["Ta", 0.8883, 0.051, 0.9571], ["Ta", 0.1334, 0.861, 0.8415], ["O", 0.9092, 0.822, 0.6241], ["O", 0.9056, 0.5887, 0.7853], ["O", 0.6991, 0.5513, 0.2377], ["O", 0.2964, 0.8704, 0.777], ["Ga", 0.425, 0.0297, 0.1889], ["O", 0.4259, 0.1851, 0.2544], ["O", 0.4483, 0.4573, 0.9306], ["Ta", 0.976, 0.9368, 0.3376], ["O", 0.0602, 0.8763, 0.1967], ["O", 0.6966, 0.7271, 0.6664], ["O", 0.6168, 0.5401, 0.5638], ["O", 0.2136, 0.1171, 0.5459], ["Ta", 0.0319, 0.3002, 0.0352], ["O", 0.1534, 0.2294, 0.9194], ["O", 0.9887, 0.2433, 0.4039], ["Ta", 0.928, 0.9791, 0.6379], ["O", 0.6181, 0.404, 0.3975], ["O", 0.1584, 0.3133, 0.1373], ["Ta", 0.5292, 0.6699, 0.7059], ["O", 0.4562, 0.7414, 0.5869], ["O", 0.4056, 0.5724, 0.7387], ["Ta", 0.5165, 0.3979, 0.5456], ["O", 0.8828, 0.9851, 0.8019], ["O", 0.6029, 0.8775, 0.4881], ["O", 0.295, 0.3438, 0.7554], ["Ta", 0.3455, 0.5541, 0.0102], ["O", 0.4444, 0.8756, 0.0936], ["Ta", 0.7854, 0.5664, 0.6797], ["O", 0.5014, 0.3701, 0.2122], ["O", 0.0081, 0.3784, 0.7609], ["O", 0.5131, 0.7714, 0.8372], ["O", 0.6593, 0.4232, 0.0137], ["O", 0.1497, 0.538, 0.6894], ["O", 0.8536, 0.0284, 0.3009], ["Ta", 0.0633, 0.5331, 0.8292], ["O", 0.0271, 0.9362, 0.957], ["O", 0.8585, 0.4477, 0.3803], ["O", 0.2725, 0.8711, 0.5198], ["Ta", 0.6991, 0.9984, 0.2182], ["Ga", 0.2936, 0.4786, 0.6742], ["O", 0.0205, 0.0056, 0.4859], ["O", 0.9102, 0.1611, 0.6541], ["Ta", 0.5958, 0.1143, 0.8353], ["Ta", 0.2849, 0.9974, 0.6317], ["O", 0.0889, 0.7105, 0.8479], ["Ta", 0.5744, 0.247, 0.3193], ["O", 0.231, 0.9092, 0.9787], ["O", 0.3102, 0.0991, 0.7737], ["Ta", 0.1305, 0.1688, 0.4071], ["O", 0.5173, 0.2423, 0.4807], ["O", 0.7308, 0.2456, 0.2687], ["Ta", 0.7259, 0.5385, 0.3978], ["O", 0.0177, 0.1122, 0.073], ["O", 0.6474, 0.5447, 0.7943], ["O", 0.6258, 0.0969, 0.6774], ["O", 0.492, 0.9973, 0.8875], ["O", 0.4387, 0.0044, 0.5742], ["Ta", 0.401, 0.8583, 0.9282], ["Ta", 0.5967, 0.3974, 0.8659], ["O", 0.1116, 0.06, 0.2854], ["Ta", 0.3064, 0.2339, 0.8661], ["O", 0.8115, 0.9815, 0.0872], ["Ga", 0.6129, 0.0345, 0.5278], ["O", 0.3347, 0.7119, 0.9744], ["Ta", 0.7629, 0.796, 0.5177], ["Ga", 0.8768, 0.309, 0.3069], ["O", 0.3517, 0.258, 0.035], ["Ga", 0.5891, 0.4899, 0.1438], ["Ta", 0.1299, 0.9942, 0.1042], ["Ta", 0.4293, 0.8481, 0.4489], ["O", 0.3642, 0.4471, 0.5299], ["O", 0.6263, 0.0798, 0.369], ["O", 0.893, 0.8133, 0.3945], ["O", 0.4994, 0.2423, 0.8758], ["Ta", 0.3221, 0.3126, 0.1854], ["O", 0.4411, 0.7318, 0.3339], ["O", 0.0102, 0.4468, 0.9711], ["Ta", 0.8771, 0.285, 0.7494], ["O", 0.8366, 0.6186, 0.5306], ["O", 0.8054, 0.4076, 0.6529], ["O", 0.6902, 0.7026, 0.4036], ["O", 0.1009, 0.9537, 0.7063], ["Ga", 0.5113, 0.7579, 0.19], ["O", 0.236, 0.2694, 0.3402], ["O", 0.9225, 0.313, 0.1542], ["O", 0.7156, 0.283, 0.8204], ["O", 0.3123, 0.4778, 0.1535], ["O", 0.416, 0.9576, 0.3311], ["O", 0.2776, 0.0565, 0.1298], ["O", 0.7248, 0.0868, 0.9244], ["O", 0.5002, 0.6199, 0.1046], ["O", 0.6447, 0.8513, 0.22], ["O", 0.2121, 0.5214, 0.921], ["O", 0.5809, 0.0726, 0.1392], ["O", 0.536, 0.3657, 0.6989], ["O", 0.7808, 0.9731, 0.5501]]}, "run_times": ["r²SCAN and HSE06 on the channel's crystal in our DFT code (8 atoms): 8 s on 16 vCPUs (Intel Xeon).", "melt, quench and vibrations of the glass with PET-MAD, 6 runs (99 atoms): 1,839 to 2,091 s each on 4 vCPUs (AMD EPYC).", "r²SCAN relaxation of the glass in our DFT code, 6 runs (99 atoms): 209 to 669 s each on 16 vCPUs (AMD EPYC, Intel Xeon).", "levels of the glass in our DFT code, once with HSE06 and twice with dielectric-dependent PBE0, 6 runs (99 atoms): 285 to 848 s each on 16 vCPUs (AMD EPYC).", "melt and quench of the insulator on the channel with PET-MAD, 10 runs (279 atoms): 1,300 to 1,886 s each on 16 vCPUs (AMD EPYC).", "r²SCAN relaxation of the stack in our DFT code, 10 runs (375 atoms): 225 to 409 s each on 16 vCPUs (AMD EPYC)."]}